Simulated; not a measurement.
{"formula": "LaPtTl", "space_group": "P-62m", "property": "orbital make-up of the electronic states", "method": {"name": "r²SCAN, with Löwdin's projections of the states", "program": "our DFT code", "known_error": "In our tests on 61 crystals, our DFT code and VASP agreed within 0.05 eV on a centre and 1 point on a share nine times in ten, but another choice of orbitals often changes a share by 10 to 60% of itself, and typically moves a centre by 0.1 eV, or by 0.3 for an early metal's d and 0.7 for a metal's p."}, "notes": ["Our DFT code projects the states on free atoms' orbitals, made orthogonal by Löwdin's method, and our own script averages over energy, so counts and shares are approximate.", "A shell's centre is the mean energy of the middle 80% of its filled states, over all its element's atoms, and its marks are the means around their 10% and 90% points. Its count includes its share of the bonds, so a formally empty shell has one too.", "Energies are from the Fermi level, and states are counted down to −12 eV, or −17 for La 5d, Tl 6s and Tl 6p. A shell may have gaps between its marks, so its centre is a mean and needn't be a level. Weight in a distant band can pull a mark far out, and the centre too.", "Densities of states are of both spins, and are converged to about 5%, except beside narrow peaks and in dips. Those at the Fermi level are averaged over about 0.1 eV, so beside a steep edge they take in its tail.", "The rest of the states lies in shells that aren't named, such as most elements' outer s, or in no orbital, as between the atoms. Most metals' empty p shells aren't projected on, so their neighbours' counts and shares take in part of that weight.", "The d shell of La is wide enough to take in part of the neighbours' states, so its weight in the filled states and at the Fermi level can be too high.", "The f shell of La is empty in the free atom, so its count is mixed in from other states, and its weight in the filled states and at the Fermi level depends much on the projection.", "These states are calculated without spin–orbit coupling, which would split Pt 5d and Tl 6p."], "caution": "The crystal's structure or ground state is in some doubt; see the notes after the results.", "structure": {"cell": {"a": 7.938, "c": 4.049}, "sites": [["La", "3f", 0.4084, 0, 0], ["Pt", "1a", 0, 0, 0], ["Pt", "2d", "1/3", "2/3", 0.5], ["Tl", "3g", 0.7444, 0, 0.5]], "relaxed_in": "r²SCAN", "starting_structure": "a calculated one from the Alexandria database"}, "values": {"filled_shells": {"La 5d": {"electrons_per_atom": 2.1, "centre_eV": -2.57, "lower_mark_eV": -6.3, "upper_mark_eV": -0.2}, "La 4f": {"electrons_per_atom": 0.2, "centre_eV": -1.88, "lower_mark_eV": -4.1, "upper_mark_eV": -0.2}, "Pt 5d": {"electrons_per_atom": 9.0, "centre_eV": -3.14, "lower_mark_eV": -3.9, "upper_mark_eV": -2.3}, "Tl 6s": {"electrons_per_atom": 1.3, "centre_eV": -6.78, "lower_mark_eV": -8.4, "upper_mark_eV": -2.3}, "Tl 6p": {"electrons_per_atom": 1.9, "centre_eV": -2.36, "lower_mark_eV": -5.3, "upper_mark_eV": -0.3}}, "states_at_the_fermi_level_per_eV_per_atom": 0.68, "mean_states_per_eV_per_atom_in_ranges_from_the_fermi_level": {"−1.5 to 0 eV": 0.49, "−0.3 to 0 eV": 0.66, "0 to 0.3 eV": 0.54, "0 to 1.5 eV": 0.56}, "shares_at_the_fermi_level_percent": {"La 5d": 40, "Tl 6p": 35, "Pt 5d": 9, "La 4f": 6, "Tl 6s": 2, "the rest": 8}, "states_at_the_fermi_level_per_eV_per_atom_of_its_element": {"La 5d": 0.81, "La 4f": 0.12, "Pt 5d": 0.18, "Tl 6s": 0.034, "Tl 6p": 0.72}}, "ground_state": {"method": "r²SCAN", "program": "our DFT code", "energy_above_hull_meV_per_atom": 0, "magnetic_order": "none"}, "notes_on_the_results": {"notes": ["Within 1.5 eV of the Fermi level the density of states, per eV and atom and averaged over about 0.1 eV, is highest (1.08) at +1.35 eV. Within 1.5 eV of the Fermi level it is lowest (0.26) at the lower end of that range.", "The remaining notes are on the crystal's structure and ground state.", "Learned potentials relaxed some other structures of this formula and put them higher, and DFT didn't calculate them, so one may still be lower."]}, "run_times": {"this_property": ["Our DFT code, r²SCAN single point with density of states (9 atoms, 225 k-points, 1,600-point k-mesh for the density of states): 55 s on 16 vCPUs (Intel Xeon)."]}}